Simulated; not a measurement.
{"formula": "CaLa2CoO6", "space_group": "P2_1/c", "property": "effective masses", "method": {"name": "r²SCAN+U without spin–orbit coupling or phonons, as the bare bands' conductivity masses, averaged over each edge's carriers at 300 K", "program": "The DFT code and BoltzTraP2 26.3.1"}, "notes": ["A carrier's mass is the harmonic mean over directions.", "The distance to the next band is the least at one k-point, among the states within 0.1 eV of the edge.", "A density-of-states mass is that of one band with both spins which would hold as many carriers.", "The moments are held in their order, which a real crystal may have lost at 300 K. Another order, even of nearly the same energy, can halve or double a heavy mass.", "These masses can depend strongly on the U, and with the same U two codes differed by a quarter in one of our tests. Real carriers in such a crystal may hop as small polarons, which are left out.", "Coordinates of k are in the reciprocal axes of the conventional cell.", "The remaining notes are on the crystal's structure and ground state.", "In our tests on oxides, the gap in r²SCAN with a U missed measured ones by 0.5 eV on average, and was about as often too wide as too narrow.", "r²SCAN+U can choose the wrong magnetic order, or give one to a crystal that really has none."], "caution": "Some of these results are doubtful; see the notes after them.", "structure": {"cell": {"a": 5.622, "b": 5.716, "c": 9.727, "beta": 124.57}, "sites": [["Ca", "2a", 0, 0, 0], ["La", "4e", 0.2626, 0.0444, 0.7504], ["Co", "2d", 0.5, 0, 0.5], ["O", "4e", 0.1824, 0.0287, 0.2733], ["O", "4e", 0.2786, 0.6882, 0.0465], ["O", "4e", 0.3678, 0.2304, 0.0521]], "relaxed_in": "r²SCAN+U (U = 2.3 eV on Co)", "starting_structure": "a calculated one from the Open Quantum Materials Database"}, "values": {"electron_mass_mₑ": 14, "electron_masses_by_direction_mₑ": {"along b": 11, "along a": 12, "normal to the ab plane": 20}, "electron_density_of_states_mass_mₑ": 16, "effective_density_of_conduction_states_at_300_K_per_cm3": 1.5e+21, "conduction_bottom_at": "zone-boundary point k = (0.5, 0.5, −0.5)", "distance_to_the_next_conduction_band_of_its_spin_eV": 0.0, "distance_to_the_conduction_bottom_of_the_other_spin_eV": 0.0, "hole_mass_mₑ": 4.9, "hole_masses_by_direction_mₑ": {"at 7° from c": 2.9, "at 7° from the normal to the bc plane": 7.2, "along b": 8.1}, "hole_density_of_states_mass_mₑ": 3.2, "effective_density_of_valence_states_at_300_K_per_cm3": 1.4e+20, "valence_top_at": "zone-boundary point k = (0.5, 0, 0)", "distance_to_the_next_valence_band_of_its_spin_eV": 0.02, "distance_to_the_valence_top_of_the_other_spin_eV": 0.21}, "ground_state": {"method": "r²SCAN+U", "program": "dft", "energy_above_hull_meV_per_atom": 36, "magnetic_order": "ferromagnetic", "kind_of_order_is_decided_in_this_method": false}, "notes_on_the_results": {"notes": ["Two bands of one spin meet at the conduction bottom, to within 5 meV.", "HSE06 puts the conduction bottom at Γ, so the electrons' masses may differ from these.", "HSE06 puts the valence top at Γ, so the holes' masses may differ from these.", "The remaining notes are on the crystal's structure and ground state.", "The magnetic order is undecided, since the lowest states are too close to rank with confidence.", "The gap depends on the order: in r²SCAN+U and on the same k-points, another state, with opposed spins and no net moment, has a gap that is 0.06 eV wider."], "on_the_method": {"known_error": "We have no test on magnets or on bands as narrow as its electrons' and holes', whose masses depend strongly on the functional and the U, and whose real carriers often hop as small polarons."}}, "run_times": {"this_property": ["r²SCAN+U single point with band energies, 5 runs (20 atoms, 160 k-points, spin-polarised): from 34 s (bands at 63 k-points) to 68 s (bands at 320 k-points) on 16 vCPUs (AMD EPYC), summing to 4.4 min.", "BoltzTraP2, band interpolation and Boltzmann transport (20 atoms, 19 bands, 574 irreducible k-points): 9 s on 4 vCPUs (AMD EPYC).", "Together these used 71 vCPU-minutes."]}}